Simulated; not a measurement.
{"formula": "ThNbN3", "space_group": "Cmcm", "property": "effective masses", "method": {"name": "r²SCAN without spin–orbit coupling or phonons, as the bare bands' conductivity masses, averaged over each edge's carriers at 300 K", "program": "The DFT code and BoltzTraP2 26.3.1", "known_error": "We have no test on the bands of thorium, whose masses depend strongly on the functional."}, "notes": ["A carrier's mass is the harmonic mean over directions.", "The distance to the next band is the least at one k-point, among the states within 0.1 eV of the edge.", "Values are capped at 50 mₑ. A heavier mass is only rough, and the interpolation's noise can make it far too light.", "In reality an actinide's 5f bands are much changed by spin–orbit coupling and by correlation, which are left out, so the figures for any edge that is made of them are only a rough guide.", "Coordinates of k are in the reciprocal axes of the conventional cell.", "The remaining notes are on the crystal's structure and ground state.", "The gap in r²SCAN is typically 20 to 30% too narrow, by our tests."], "caution": "The crystal's structure or ground state is in some doubt; see the notes after the results.", "structure": {"cell": {"a": 3.666, "b": 13.453, "c": 6.075}, "sites": [["Th", "4c", 0, 0.1758, 0.25], ["Nb", "4c", 0, 0.4302, 0.25], ["N", "4c", 0, 0.9927, 0.25], ["N", "8f", 0, 0.3367, 0.0136]], "relaxed_in": "r²SCAN", "starting_structure": "a calculated one from the Open Quantum Materials Database"}, "values": {"electron_mass_mₑ": 0.72, "electron_masses_by_direction_mₑ": {"along c": 0.34, "along b": 1.2, "along a": 2.5}, "electron_density_of_states_mass_mₑ": 0.96, "effective_density_of_conduction_states_at_300_K_per_cm3": 2.3e+19, "conduction_bottom_at": "Γ", "distance_to_the_next_conduction_band_eV": 0.49, "hole_mass_mₑ": 0.88, "hole_masses_by_direction_mₑ": {"along c": 0.44, "along a": 0.89, "along b": "over 50"}, "hole_density_of_states_mass_mₑ": 2.3, "effective_density_of_valence_states_at_300_K_per_cm3": 9e+19, "valence_top_at": "zone-boundary point k = (0, 1, 0)", "distance_to_the_next_valence_band_eV": 0.86}, "ground_state": {"method": "r²SCAN", "program": "dft", "energy_above_hull_meV_per_atom": 48, "magnetic_order": "none"}, "notes_on_the_results": {"notes": ["The valence band comes within 0.02 eV of its top at Γ too.", "Holes, whose edge lies at the zone-boundary point k = (0, 1, 0): 0.44 mₑ along c, 0.89 along a and 160 along b, with a harmonic mean of 0.88. Their band comes within 0.02 eV of that edge at Γ, where the gap counts as direct. Their density-of-states mass, with all bands and valleys, is 2.34 mₑ. At the edge's own wavevector, the next band lies 0.87 eV lower. Among the states within 0.1 eV of the edge, that vertical distance falls to about 0.86 eV.", "The remaining notes are on the crystal's structure and ground state.", "The crystal lies 48 meV per atom above another structure of this formula, one built by analogy with a form of ThTaN₃, in space group Pmn2_1."]}, "run_times": {"this_property": ["r²SCAN single point with band energies, 2 runs (10 atoms, 60 k-points): 8 s (bands at 80 k-points) and 9 s (bands at 1 k-point) on 4 vCPUs.", "r²SCAN single point with band energies, 4 runs (10 atoms, 60 k-points): from 4 s (bands at 251 k-points) to 5 s (bands at 320 k-points) on 16 vCPUs (AMD EPYC), summing to 18 s.", "BoltzTraP2, band interpolation and Boltzmann transport (10 atoms, 3 bands, 558 irreducible k-points): 4 s on 4 vCPUs (AMD EPYC).", "Together these used 6.2 vCPU-minutes."]}}